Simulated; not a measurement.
{"formula": "AcNiIrO6", "space_group": "P312", "property": "Mössbauer parameters", "of": {"nucleus": "193Ir"}, "method": {"name": "r²SCAN", "program": "our DFT code", "known_error": "In our tests its isomer shifts missed 7 measured ones by 0.12 mm/s on average, of a range of 2.5, but none was in an alloy."}, "notes": ["The parameters are for atoms at rest. They are calculated with harder PAW data than usual. Velocities are for the γ ray of 73 keV. They are calculated without the U, on the structure and in the magnetic order that r²SCAN+U gave. The splitting has the sign of eQVzz, for the ground level's tabulated quadrupole moment Q of +751 mb (Stone, IAEA, INDC(NDS)-0833, 2021).", "The hyperfine field rests on the calculated magnetic order, leaves out its orbital and dipolar parts, which can be as large, and isn't given as a value. It has hardly been tested at this nucleus, and may be several times off.", "The isomer shift is against Ir metal, from the density at the nucleus by a straight line that is fitted to the measured shifts of 7 sites. So few sites make the known error itself unsure, and five of them are complex ions, which we calculated in salts of our own choice. We have compared this nucleus's splitting with measurement in only one oxide, where they agreed.", "Spin–orbit coupling is left out, which can move the gradients at and beside Ir. In our tests it moved some heavy elements' by next to nothing, and Bi's in Bi₂Se₃ by over half.", "The gradients are those of the magnetic state, whose order, uneven filling of the orbitals or slight distortion can give a site a gradient or an asymmetry that the structure's symmetry forbids.", "In our repeats, our DFT code's and VASP's largest splittings of this nucleus differed by over a quarter in 8 of 34 crystals.", "The gradient at Ir depends on how its open d shell is filled, which spin–orbit coupling, left out here, can change. In our tests on four salts of Fe with nearly degenerate d orbitals, the splittings were mostly 1.6 to 3 times too large.", "Where the asymmetry is near 1, the signs and Vzz's axis say little.", "The remaining notes are on the crystal's structure and ground state.", "With spin–orbit coupling a gap in r²SCAN+U is usually too narrow, so it needn't be nearer the real one than the gap without.", "The magnetic orders were compared without spin–orbit coupling, which is strong on Ir, and can change which is lowest.", "r²SCAN+U can choose the wrong magnetic order, or give one to a crystal that really has none."], "caution": "The crystal's structure or ground state is in some doubt; see the notes after the results.", "values": {"sites": {"Ir": {"isomer_shift_mm_per_s": 0.85, "contact_hyperfine_field_T": null}}}, "structure": {"cell": {"a": 5.134, "c": 5.362}, "sites": [["Ni", "1a", 0, 0, 0], ["Ac", "1d", "1/3", "2/3", 0.5], ["Ir", "1e", "2/3", "1/3", 0], ["O", "6l", 0.3381, 0.0439, 0.7997]], "relaxed_in": "r²SCAN+U (U = 2.4 eV on Ni)", "starting_structure": "a calculated one from the Alexandria database"}, "ground_state": {"method": "r²SCAN+U", "program": "our DFT code", "energy_above_hull_meV_per_atom": 31, "magnetic_order": "antiferromagnetic"}, "notes_on_the_results": {"notes": ["At Ir the calculation gives a contact hyperfine field of size 94.9 T.", "By Löwdin's projections, Ir's d orbitals hold 6.56 electrons, and dxy + dx²−y² − (dxz + dyz)/2 − dz² is −0.03, with z along the axis of Vzz. These counts move charge from anions to cations, so they compare only between sites with like neighbours, and to about 0.03 electron. A positive imbalance makes Vzz more positive, but uneven p orbitals, which aren't counted, often outweigh it.", "The remaining notes are on the crystal's structure and ground state.", "In its magnetic order, a distortion strains the crystal by up to 1.7% and shifts atoms by up to 0.06 Å, which is averaged out in the structure that is given.", "The electrons with a U may settle in several states, and this is the lowest that a search found in this cell.", "The crystal has moments on Ir, which has no U, and in our tests on such compounds the gap in r²SCAN+U was typically a third of HSE06's."]}, "run_times": {"this_property": ["Our DFT code, r²SCAN single point (18 atoms, 40 k-points, spin-polarised): 2.0 min on 4 vCPUs (Intel Xeon).", "Our DFT code, r²SCAN single point, 2 runs (18 atoms, 150 k-points, spin-polarised): 1.8 to 2.0 min each on 16 vCPUs (Intel Xeon).", "Our DFT code, r²SCAN single point with electric field gradients (18 atoms, 150 k-points, spin-polarised, 800 eV cutoff): 3.3 min on 16 vCPUs (Intel Xeon).", "Together these used 2.0 vCPU-hours."]}}